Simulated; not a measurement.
{"formula": "NaLa2RuO6", "space_group": "P2_1/c", "property": "lattice thermal conductivity", "of": {"temperature_K": 300}, "method": {"name": "the phonons' Boltzmann equation with three-phonon, four-phonon and isotope scattering but none by spins, and wave-like tunnelling between branches, on forces from r²SCAN", "program": "The DFT code, phono3py 4.13 and FourPhonon 1.3, with our own scripts for the force constants", "known_error": "In our test of r²SCAN near 300 K on 44 crystals that are bonded in three dimensions, it lay typically 13% above single crystals' measured values and 50% above polycrystals', and one in ten was off by a factor of 2. None of those was a metal or a magnet, or held hydrogen."}, "notes": ["The conductivity is a mean over directions, for the perfect lattice as it is at 0 K, whether or not that survives to this temperature.", "The force constants were fitted to the forces in 70 randomly displaced supercells, with Born charges found by perturbation theory with PBEsol+U, on the crystal as relaxed in that, with a U of 3.5 eV on Ru.", "The forces are those of the antiferromagnetic state that was calculated, at 0 K. Heat that the spins carry is left out, and so is their scattering of phonons. That scattering would lower the lattice's part, above all where the spins are disordered. In our test at 300 K, MnF₂, MnO and MnTe, and NiO and Fe₂O₃ with a U, came out at 0.7 to 1.4 times their measured conductivities, but Cr₂O₃ at 3.4 times.", "The strongest bonds set the cubic forces' share, which says little of a loosely held atom.", "The carriers' medians are weighted by the heat that each mode carries, and that of the free path needn't be the product of the other two. These medians follow whichever modes still carry the heat, so more scattering can raise them.", "Branches are counted from the lowest at each wavevector.", "The phonons' mesh has 315 wavevectors, and a listed mode's share of the heat is that of all its equivalent wavevectors together. The modes nearest Γ also stand for the longer waves that the mesh misses, so their shares, and those of the lowest frequencies, depend on the mesh.", "Tunnelling between branches is in the conductivity, and is left out of the shares of the heat and of the medians.", "The heat capacity and the diffusivity too are the vibrations' alone.", "Wavevectors q are in the reciprocal axes of the conventional cell.", "The remaining notes are on the crystal's structure and ground state.", "r²SCAN can choose the wrong magnetic order, or give one to a crystal that really has none."], "caution": "The crystal's structure or ground state is in some doubt; see the notes after the results.", "structure": {"cell": {"a": 5.604, "b": 5.929, "c": 9.745, "beta": 124.61}, "sites": [["Na", "2a", 0, 0, 0], ["La", "4e", 0.2317, 0.0641, 0.7476], ["Ru", "2d", 0.5, 0, 0.5], ["O", "4e", 0.1657, 0.1759, 0.4518], ["O", "4e", 0.2692, 0.7221, 0.4393], ["O", "4e", 0.3748, 0.041, 0.2693]], "relaxed_in": "r²SCAN", "starting_structure": "a measured one from the Crystallography Open Database"}, "values": {"conductivity_W_per_m_K": 3.0, "conductivity_by_axis_W_per_m_K": {"a": 3.0, "b": 2.8, "c": 2.9}, "principal_conductivities_W_per_m_K": [2.8, 2.9, 3.2], "isotopically_pure_conductivity_W_per_m_K": 3.0, "conductivity_in_100_nm_grains_W_per_m_K": 2.1, "conductivity_by_axis_within_one_100_nm_grain_W_per_m_K": {"a": 2.1, "b": 2.0, "c": 2.1}, "frequency_below_which_heat_is_carried_in_100_nm_grains_cm-1": {"50%": 59, "90%": 172}, "percent_of_heat_by_the_lowest_three_branches_in_100_nm_grains": 73, "lattice_thermal_diffusivity_mm2_per_s": 1.2, "isochoric_heat_capacity_MJ_per_m3_K": 2.52, "heat_carriers": {"median_free_path_nm": 41, "median_speed_km_per_s": 2.8, "median_lifetime_ps": 11, "percent_of_heat_capacity_that_carries_half_the_heat": 0.42}, "frequency_below_which_heat_is_carried_cm-1": {"50%": 47, "90%": 120}, "percent_of_heat_by_frequency_cm-1": {"0 to 50": 55, "50 to 100": 32, "100 to 150": 5, "150 to 200": 2, "200 to 250": 1, "250 to 300": 1, "over 300": 4}, "percent_of_heat_by_branch": {"1": 25, "2": 30, "3": 26, "4": 3, "5": 1, "6": 1, "7 to 60": 14}, "modes_that_carry_the_most_heat": [{"branch": 3, "at": "q = (1/9, 0, −1/5)", "equivalent_wavevectors": 2, "frequency_cm-1": 40, "speed_km_per_s": 5.1, "lifetime_ps": 26, "percent_of_heat": 4.2}, {"branch": 3, "at": "q = (0, 1/7, 0)", "equivalent_wavevectors": 2, "frequency_cm-1": 40, "speed_km_per_s": 4.6, "lifetime_ps": 26, "percent_of_heat": 4.0}, {"branch": 3, "at": "q = (1/9, 0, 0)", "equivalent_wavevectors": 2, "frequency_cm-1": 44, "speed_km_per_s": 5.1, "lifetime_ps": 19, "percent_of_heat": 3.3}, {"branch": 3, "at": "q = (1/9, 1/7, −1/5)", "equivalent_wavevectors": 4, "frequency_cm-1": 61, "speed_km_per_s": 4.9, "lifetime_ps": 11, "percent_of_heat": 3.1}, {"branch": 2, "at": "q = (1/9, 0, 0)", "equivalent_wavevectors": 2, "frequency_cm-1": 26, "speed_km_per_s": 3.1, "lifetime_ps": 44, "percent_of_heat": 2.9}, {"branch": 3, "at": "q = (1/9, 1/7, 0)", "equivalent_wavevectors": 4, "frequency_cm-1": 60, "speed_km_per_s": 4.5, "lifetime_ps": 11, "percent_of_heat": 2.7}, {"branch": 2, "at": "q = (0, 1/7, 0)", "equivalent_wavevectors": 2, "frequency_cm-1": 26, "speed_km_per_s": 3.1, "lifetime_ps": 36, "percent_of_heat": 2.6}, {"branch": 2, "at": "q = (1/9, 1/7, 0)", "equivalent_wavevectors": 4, "frequency_cm-1": 37, "speed_km_per_s": 3.1, "lifetime_ps": 23, "percent_of_heat": 2.6}], "heat_capacity_weighted_anharmonic_linewidth_percent_of_frequency": 3.0, "cubic_forces_at_classical_thermal_displacements_percent_of_harmonic": 16, "four_phonon_percent_of_heat_carrying_phonons_scattering": 7, "tunnelling_percent_of_conductivity": 11}, "ground_state": {"method": "r²SCAN", "program": "dft", "energy_above_hull_meV_per_atom": 0, "magnetic_order": "antiferromagnetic"}, "notes_on_the_results": {"notes": ["The direction of the lowest principal value lies along b.", "The conductivity would be 6% higher without four-phonon scattering, and unchanged in the relaxation-time approximation.", "Our own correction for the longest sound waves, which phono3py's mesh samples poorly, gives 18% of the conductivity.", "The grains' walls are taken to scatter every phonon. The conductivity in grains includes 0.31 W/(m K) of tunnelling, which was calculated again with the walls' scattering added to the modes' widths. The values by axis within one grain include tunnelling.", "Tunnelling isn't calculated again for the mean values without four-phonon scattering and with one isotope of each element, but is held at 0.31 W/(m K).", "By the fitted force constants, the lowest optical mode at Γ is 75 cm⁻¹, with 78% of its kinetic energy on La and 12% on Ru; and the lowest mode of the waves that double the cell, at q = (0, 0, 1/2), is 57 cm⁻¹, moving the atoms mostly along a, with 62% of its kinetic energy on La, 17% on Ru and 17% on O. A mode can be low because its atoms are heavy, so these shares needn't show which atom is held most loosely.", "A separate calculation of its harmonic spectrum, by frozen waves, found no imaginary mode at its own wavevectors.", "The remaining notes are on the crystal's structure and ground state.", "Without a U, the gap in r²SCAN of a compound with moments on an open d shell can be several times too narrow.", "The ground state leaves out spin–orbit coupling, which is strong on Ru, and can change or remove the moments, and with them the order and any gap."]}, "run_times": {"this_property": ["Drawing of randomly displaced supercells: 2 s on 4 vCPUs (AMD EPYC).", "r²SCAN single point, 74 runs (spin-polarised): from 13 s (60 atoms, 2×2×2 k-mesh) to 1.9 min (80 atoms, 2×2×2 k-mesh) on 16 vCPUs, summing to 45 min.", "PBEsol+U single point (20 atoms, 36 k-points, spin-polarised): 25 s on 4 vCPUs (AMD EPYC).", "PBEsol+U single point (20 atoms, 150 k-points, spin-polarised): 17 s on 16 vCPUs (AMD EPYC).", "PBEsol+U relaxation (20 atoms, 36 k-points, spin-polarised, 6 steps): 13 s on 16 vCPUs (AMD EPYC).", "PBEsol+U single point with band energies, 2 runs (20 atoms, 150 k-points, spin-polarised): 24 s (bands at 29 k-points) and 42 s (bands at 147 k-points) on 16 vCPUs (AMD EPYC).", "PBEsol+U DFPT permittivity and Born charges with their ground state (20 atoms, 60 k-points, further k-points of its own for the field's response, spin-polarised): 89 s on 16 vCPUs (AMD EPYC).", "phono3py and FourPhonon, phonon Boltzmann transport with three-phonon scattering and randomly sampled four-phonon processes, after a fit of force constants to given forces (20 atoms, 315 three-phonon q-points): 4.1 min on 16 vCPUs (AMD EPYC).", "Together these used 14 vCPU-hours."]}}